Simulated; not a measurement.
{"formula": "La3BeCrS7", "space_group": "P6_3", "property": "effective masses", "method": {"name": "r²SCAN without spin–orbit coupling or phonons, as the bare bands' conductivity masses, averaged over each edge's carriers at 300 K", "program": "The DFT code and BoltzTraP2 26.3.1", "known_error": "We have no test on magnets or on bands as narrow as its electrons', whose masses depend strongly on the functional, and whose real carriers often hop as small polarons."}, "notes": ["A carrier's mass is the harmonic mean over directions.", "The distance to the next band is the least at one k-point, among the states within 0.1 eV of the edge.", "The moments are held in their order, which a real crystal may have lost at 300 K. Another order, even of nearly the same energy, can halve or double a heavy mass.", "Coordinates of k are in the reciprocal axes of the conventional cell.", "The remaining notes are on the crystal's structure and ground state.", "r²SCAN can choose the wrong magnetic order, or give one to a crystal that really has none."], "caution": "The crystal's structure or ground state is in some doubt; see the notes after the results.", "structure": {"cell": {"a": 10.161, "c": 6.004}, "sites": [["La", "6c", 0.1422, 0.3907, 0], ["Be", "2b", "1/3", "2/3", 0.4135], ["Cr", "2a", 0, 0, 0.3019], ["S", "2b", "1/3", "2/3", 0.7632], ["S", "6c", 0.0794, 0.2153, 0.5557], ["S", "6c", 0.1117, 0.5914, 0.2857]], "relaxed_in": "r²SCAN", "starting_structure": "a calculated one from the Materials Project"}, "values": {"electron_mass_mₑ": 4.8, "electron_masses_by_direction_mₑ": {"in the ab plane": 11, "along c": 2.2}, "electron_density_of_states_mass_mₑ": 6.1, "effective_density_of_conduction_states_at_300_K_per_cm3": 3.8e+20, "conduction_bottom_at": "near k = (0, 0, 0.06)", "distance_to_the_next_conduction_band_of_its_spin_eV": 0.0, "hole_mass_mₑ": 1.1, "hole_masses_by_direction_mₑ": {"in the ab plane": 1.4, "along c": 0.81}, "hole_density_of_states_mass_mₑ": 1.1, "effective_density_of_valence_states_at_300_K_per_cm3": 2.9e+19, "valence_top_at": "Γ", "distance_to_the_next_valence_band_of_its_spin_eV": 0.03}, "ground_state": {"method": "r²SCAN", "program": "dft", "energy_above_hull_meV_per_atom": 25, "magnetic_order": "antiferromagnetic"}, "notes_on_the_results": {"notes": ["The remaining notes are on the crystal's structure and ground state.", "Without a U, the gap in r²SCAN of a compound with moments on an open d shell can be several times too narrow."]}, "run_times": {"this_property": ["r²SCAN single point with band energies, 6 runs (24 atoms, 96 k-points, spin-polarised): from 37 s (bands at 1 k-point) to 4.5 min (bands at 320 k-points) on 16 vCPUs (AMD EPYC), summing to 13 min.", "BoltzTraP2, band interpolation and Boltzmann transport (24 atoms, 12 bands, 219 irreducible k-points): 6 s on 4 vCPUs (AMD EPYC).", "Together these used 3.5 vCPU-hours."]}}